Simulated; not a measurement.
{"material": "Pt(111) on Mo₂N(101) (anti-anatase structure)", "family": "metal films on ceramics with which they would react", "design": {"metal": "Pt(111)", "substrate": "Mo2N(101)"}, "interface": "Pt(111) on Mo₂N(101) (anti-anatase structure)", "metal_structure": "fcc", "model": "A clean film on a clean face, at 0 K. It is strained to a common cell with at least six of its atoms to a layer, and never to a smaller one or a multiple of that, even where the two lattices match, so it usually meets the face at many different sites. The work of adhesion is the work to part them, or twice the metal's surface energy if that is less. The contact angle follows from it by the Young–Dupré equation.", "method": "r²SCAN+rVV10 with PAW at 450 eV, in the DFT code. The learned potential PET-MAD searched for the face's reconstruction and the film's placing, and DFT relaxed the lowest that it found, with the ceramic's lower half held and the film's outer layers rigid. There is no dipole correction. Each material's crystal and surface energy, and an insulator's band edges, were calculated once beforehand, and aren't among this design's timed runs.", "check_against_measurements": {"summary": "This method failed its check. On 45 pairs that would react, changes in the work of adhesion were 1.3 J/m² from those of liquid drops, mostly read at second hand, where 0.45 was allowed and predicting none gives 0.94. Under half of the large changes had the right sign. The drops' works were divided by 0.78, for temperature. A real drop lies on the products of its reaction, while this film lies on the unreacted crystal. The angle was not scored, and the height and any barrier are unchecked.", "properties": {}}, "work_of_adhesion_J_per_m2": 3.68, "work_to_part_J_per_m2": 3.68, "work_to_part_before_sides_relax_J_per_m2": 4.21, "work_to_part_by_PET_MAD_J_per_m2": 2.98, "given_back_as_sides_relax_J_per_m2": {"film": 0.23, "ceramic": 0.29}, "contact_angle_degrees": 41, "metal_surface_energy_J_per_m2": 2.1, "ceramic_surface_energy_mean_of_both_faces_J_per_m2": 2.63, "first_layer_above_highest_ceramic_atom_angstrom": 1.92, "first_layer_to_nearest_ceramic_atom": {"Pt–Mo": {"least_angstrom": 2.51, "mean_angstrom": 2.65, "film_atoms": 11, "film_atoms_near_the_least": 11, "near_means_within_angstrom": 0.35}, "Pt–N": {"least_angstrom": 2.04, "mean_angstrom": 2.67, "film_atoms": 11, "film_atoms_near_the_least": 4, "near_means_within_angstrom": 0.35}}, "in_the_top_angstrom_of_a_cell_of_the_bare_face": "1 N and 1 Mo", "area_angstrom2": 76.2, "film_principal_strains": [0.0336, 0.0047], "angle_as_laid_between_film_shortest_in_plane_bond_and_face_shortest_repeat_degrees": 26.0, "k_mesh": [5, 2, 1], "crystals": ["Mo₂N is indexed in I41/amd, with a = 4.248 Å, c = 7.903 Å, as DFT relaxed it. It started from the Crystallography Open Database's entry 1541975, which PET-MAD relaxed first."], "structure_relaxed_by_PET_MAD": {"cell_angstrom": [[-3.146, 3.839, 0.0], [-10.416, -11.518, 0.0], [0.0, 0.0, 29.895]], "elements": ["Mo", "Mo", "Mo", "Mo", "N", "N", "N", "N", "N", "N", "N", "N", "Mo", "Mo", "Mo", "Mo", "Mo", "Mo", "Mo", "Mo", "Mo", "Mo", "Mo", "Mo", "Mo", "Mo", "Mo", "Mo", "N", "N", "N", "N", "N", "N", "N", "N", "Mo", "Mo", "Mo", "Mo", "Mo", "Mo", "Mo", "Mo", "Mo", "Mo", "Mo", "Mo", "Mo", "Mo", "Mo", "Mo", "N", "N", "N", "N", "N", "N", "N", "N", "Mo", "Mo", "Mo", "Mo", "Mo", "Mo", "Mo", "Mo", "Mo", "Mo", "Mo", "Mo", "Pt", "Pt", "Pt", "Pt", "Pt", "Pt", "Pt", "Pt", "Pt", "Pt", "Pt", "Pt", "Pt", "Pt", "Pt", "Pt", "Pt", "Pt", "Pt", "Pt", "Pt", "Pt", "Pt", "Pt", "Pt", "Pt", "Pt", "Pt", "Pt", "Pt", "Pt", "Pt", "Pt", "Pt", "Pt", "Pt", "Pt", "Pt", "Pt", "Pt", "Pt", "Pt", "Pt", "Pt"], "positions_angstrom": [[-8.996, -7.499, 5.693], [-7.178, -3.659, 5.693], [-0.397, 0.18, 5.693], [-5.361, 0.18, 5.693], [-8.086, -5.582, 5.5], [-6.268, -1.743, 5.5], [-9.904, -9.421, 5.5], [-4.451, 2.096, 5.5], [-10.679, -6.705, 6.407], [-8.862, -2.866, 6.407], [-2.081, 0.973, 6.407], [-3.898, -2.866, 6.407], [-9.726, -4.809, 6.519], [-4.762, -4.809, 6.519], [-11.544, -8.648, 6.519], [-2.945, -0.969, 6.519], [-9.121, -9.79, 7.386], [-7.304, -5.95, 7.386], [-3.668, 1.728, 7.386], [-5.486, -2.111, 7.386], [-9.613, -7.211, 8.244], [-7.795, -3.372, 8.244], [-1.014, 0.467, 8.244], [-5.978, 0.467, 8.244], [-10.236, -4.564, 9.161], [-5.272, -4.564, 9.161], [-12.053, -8.403, 9.161], [-3.454, -0.724, 9.161], [-11.258, -6.432, 9.241], [-6.294, -6.432, 9.241], [-2.659, 1.246, 9.241], [-4.476, -2.593, 9.241], [-8.774, -7.596, 10.17], [-6.956, -3.756, 10.17], [-0.175, 0.083, 10.17], [-5.139, 0.083, 10.17], [-7.953, -5.634, 10.222], [-6.135, -1.795, 10.222], [-9.77, -9.474, 10.222], [-4.318, 2.044, 10.222], [-10.453, -6.771, 11.127], [-8.637, -2.98, 11.169], [-1.885, 0.895, 11.172], [-3.686, -2.955, 11.191], [-7.78, -8.083, 12.029], [-5.894, -4.29, 12.034], [-12.732, -8.061, 12.022], [-4.106, -0.416, 12.038], [-8.539, -5.357, 12.921], [-6.669, -1.568, 12.944], [-10.426, -9.118, 12.88], [-1.763, -1.485, 12.933], [-9.465, -7.259, 12.931], [-7.56, -3.509, 12.946], [-0.861, 0.424, 12.923], [-5.781, 0.377, 12.951], [-11.53, -5.506, 15.602], [-5.85, -5.574, 15.651], [-2.271, 2.464, 15.604], [-4.11, -1.53, 15.641], [-11.132, -6.442, 13.834], [-6.038, -6.645, 13.93], [-2.433, 1.223, 13.983], [-4.234, -2.72, 13.985], [-8.701, -7.526, 14.792], [-6.657, -4.004, 14.781], [-13.55, -7.583, 14.731], [-4.864, 0.043, 14.763], [-9.564, -5.081, 15.524], [-7.081, -1.548, 15.523], [-10.76, -9.035, 15.554], [-2.192, -1.353, 15.54], [-7.261, 5.057, 17.502], [-4.478, 4.036, 17.498], [-9.486, 3.549, 17.624], [-6.941, 2.346, 17.679], [-8.593, -2.046, 17.669], [-9.132, 0.714, 17.459], [-10.514, -3.905, 17.693], [-11.171, -1.08, 17.564], [-12.381, -5.967, 17.515], [-13.039, -3.251, 17.436], [-15.493, -4.83, 17.651], [-5.156, 2.595, 19.842], [-5.619, 5.333, 19.896], [-7.396, 0.886, 19.91], [-7.833, 3.675, 19.92], [-9.559, -0.825, 19.909], [-10.051, 1.952, 19.876], [-11.706, -2.646, 19.888], [-12.179, 0.188, 19.929], [-13.836, -4.454, 19.822], [-11.155, -5.499, 19.899], [-13.335, -7.198, 19.841], [-6.198, 3.89, 22.128], [-3.536, 2.842, 22.128], [-8.378, 2.144, 22.128], [-5.715, 1.097, 22.128], [-10.558, 0.399, 22.128], [-7.895, -0.648, 22.128], [-12.738, -1.346, 22.128], [-10.075, -2.393, 22.128], [-14.918, -3.091, 22.128], [-12.255, -4.138, 22.128], [-14.435, -5.883, 22.128], [-7.247, 5.169, 24.395], [-4.584, 4.122, 24.395], [-9.427, 3.424, 24.395], [-6.764, 2.377, 24.395], [-8.461, -2.16, 24.395], [-8.944, 0.632, 24.395], [-10.641, -3.905, 24.395], [-11.124, -1.113, 24.395], [-12.821, -5.65, 24.395], [-13.304, -2.858, 24.395], [-15.484, -4.603, 24.395]]}, "structure_relaxed_by_DFT": {"cell_angstrom": [[-3.146, 3.839, 0.0], [-10.416, -11.518, 0.0], [0.0, 0.0, 29.895]], "elements": ["Mo", "Mo", "Mo", "Mo", "N", "N", "N", "N", "N", "N", "N", "N", "Mo", "Mo", "Mo", "Mo", "Mo", "Mo", "Mo", "Mo", "Mo", "Mo", "Mo", "Mo", "Mo", "Mo", "Mo", "Mo", "N", "N", "N", "N", "N", "N", "N", "N", "Mo", "Mo", "Mo", "Mo", "Mo", "Mo", "Mo", "Mo", "Mo", "Mo", "Mo", "Mo", "Mo", "Mo", "Mo", "Mo", "N", "N", "N", "N", "N", "N", "N", "N", "Mo", "Mo", "Mo", "Mo", "Mo", "Mo", "Mo", "Mo", "Mo", "Mo", "Mo", "Mo", "Pt", "Pt", "Pt", "Pt", "Pt", "Pt", "Pt", "Pt", "Pt", "Pt", "Pt", "Pt", "Pt", "Pt", "Pt", "Pt", "Pt", "Pt", "Pt", "Pt", "Pt", "Pt", "Pt", "Pt", "Pt", "Pt", "Pt", "Pt", "Pt", "Pt", "Pt", "Pt", "Pt", "Pt", "Pt", "Pt", "Pt", "Pt", "Pt", "Pt", "Pt", "Pt", "Pt", "Pt"], "positions_angstrom": [[-8.996, -7.499, 5.693], [-7.178, -3.659, 5.693], [-0.397, 0.18, 5.693], [-5.361, 0.18, 5.693], [-8.086, -5.582, 5.5], [-6.268, -1.743, 5.5], [-9.904, -9.421, 5.5], [-4.451, 2.096, 5.5], [-10.679, -6.705, 6.407], [-8.862, -2.866, 6.407], [-2.081, 0.973, 6.407], [-3.898, -2.866, 6.407], [-9.726, -4.809, 6.519], [-4.762, -4.809, 6.519], [-11.544, -8.648, 6.519], [-2.945, -0.969, 6.519], [-9.121, -9.79, 7.386], [-7.304, -5.95, 7.386], [-3.668, 1.728, 7.386], [-5.486, -2.111, 7.386], [-9.613, -7.211, 8.244], [-7.795, -3.372, 8.244], [-1.014, 0.467, 8.244], [-5.978, 0.467, 8.244], [-10.236, -4.564, 9.161], [-5.272, -4.564, 9.161], [-12.053, -8.403, 9.161], [-3.454, -0.724, 9.161], [-11.258, -6.432, 9.241], [-6.294, -6.432, 9.241], [-2.659, 1.246, 9.241], [-4.476, -2.593, 9.241], [-8.774, -7.596, 10.17], [-6.956, -3.756, 10.17], [-0.175, 0.083, 10.17], [-5.139, 0.083, 10.17], [-7.953, -5.634, 10.222], [-6.135, -1.795, 10.222], [-9.77, -9.474, 10.222], [-4.318, 2.044, 10.222], [-10.438, -6.776, 11.105], [-8.622, -2.968, 11.162], [-1.854, 0.908, 11.148], [-3.655, -2.936, 11.166], [-7.757, -8.098, 12.017], [-5.893, -4.275, 12.005], [-12.718, -8.065, 12.01], [-4.104, -0.408, 12.014], [-8.548, -5.382, 12.896], [-6.708, -1.531, 12.908], [-10.423, -9.122, 12.869], [-1.788, -1.467, 12.922], [-9.465, -7.278, 12.922], [-7.577, -3.536, 12.939], [-0.866, 0.403, 12.934], [-5.797, 0.355, 12.953], [-11.503, -5.538, 15.578], [-5.852, -5.605, 15.62], [-2.302, 2.416, 15.586], [-4.162, -1.579, 15.605], [-11.165, -6.472, 13.814], [-6.059, -6.691, 13.931], [-2.465, 1.193, 13.96], [-4.27, -2.76, 13.969], [-8.7, -7.56, 14.783], [-6.575, -4.011, 14.736], [-13.522, -7.576, 14.738], [-4.829, 0.041, 14.742], [-9.528, -5.109, 15.536], [-7.073, -1.603, 15.484], [-10.785, -9.029, 15.503], [-2.229, -1.376, 15.505], [-7.364, 4.985, 17.485], [-4.539, 3.96, 17.46], [-9.568, 3.47, 17.611], [-7.039, 2.268, 17.63], [-8.662, -2.103, 17.621], [-9.218, 0.638, 17.447], [-10.556, -3.966, 17.683], [-11.225, -1.162, 17.583], [-12.39, -6.065, 17.432], [-13.082, -3.372, 17.365], [-15.608, -4.927, 17.592], [-5.179, 2.544, 19.792], [-5.652, 5.27, 19.843], [-7.441, 0.832, 19.862], [-7.868, 3.618, 19.864], [-9.601, -0.887, 19.86], [-10.075, 1.899, 19.835], [-11.76, -2.705, 19.831], [-12.207, 0.144, 19.882], [-13.862, -4.52, 19.753], [-11.198, -5.554, 19.837], [-13.35, -7.265, 19.768], [-6.225, 3.832, 22.051], [-3.562, 2.785, 22.051], [-8.405, 2.087, 22.051], [-5.742, 1.04, 22.051], [-10.585, 0.342, 22.051], [-7.922, -0.705, 22.051], [-12.764, -1.403, 22.051], [-10.102, -2.45, 22.051], [-14.944, -3.148, 22.051], [-12.281, -4.195, 22.051], [-14.461, -5.94, 22.051], [-7.274, 5.112, 24.317], [-4.61, 4.065, 24.317], [-9.453, 3.367, 24.317], [-6.79, 2.32, 24.317], [-8.487, -2.218, 24.317], [-8.97, 0.575, 24.317], [-10.667, -3.963, 24.317], [-11.15, -1.17, 24.317], [-12.847, -5.708, 24.317], [-13.33, -2.916, 24.317], [-15.51, -4.661, 24.317]]}, "notes_on_the_results": {"warnings": ["By PET-MAD's energies of known phases, these two would react, by 0.23 eV an atom. This is their contact before any new phase has grown."]}, "run_times": ["search of a film's placings with PET-MAD (116 atoms): 235 s on 16 vCPUs (AMD EPYC).", "r²SCAN+rVV10 relaxation of a slab, 5 runs (44 to 116 atoms): 70 to 547 s each on 16 vCPUs (AMD EPYC, Intel Xeon)."]}